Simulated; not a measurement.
{"formula": "Ce3CdAlS7", "space_group": "P6_3", "property": "Bader charges", "method": {"name": "r²SCAN, with Bader's analysis of the density", "program": "our DFT code", "known_error": "In our tests on over 100 crystals, our DFT code's and VASP's mean charges of an element differed by 0.01 e in the median, and by about 0.3 e at most, in perchlorates, where our DFT code's match a calculation with all the electrons."}, "notes": ["Sites are numbered by element in the order of the structure's list, and are given only where an element's atoms differ by 0.05 e or more.", "A Bader charge is not an oxidation state: in a salt it's usually smaller, and in an alloy it also counts how the atoms share the space.", "Our own script averages the atoms' charges, and gives any maximum of the density on a bond between two like atoms of a non-metal or metalloid to those atoms.", "The remaining notes are on the crystal's structure and ground state.", "r²SCAN leaves the 4f electron of trivalent Ce at the Fermi level, which can make an insulator a metal. A partly filled 4f shell has several states in r²SCAN, and a calculation can end in one that is up to 0.1 eV per atom above the lowest.", "r²SCAN can choose the wrong magnetic order, or give one to a crystal that really has none."], "caution": "The crystal's structure or ground state is in some doubt; see the notes after the results.", "structure": {"cell": {"a": 10.148, "c": 6.204}, "sites": [["Ce", "6c", 0.142, 0.3783, 0], ["Cd", "2a", 0, 0, 0.2911], ["Al", "2b", "1/3", "2/3", 0.421], ["S", "2b", "1/3", "2/3", 0.782], ["S", "6c", 0.0985, 0.2502, 0.556], ["S", "6c", 0.1018, 0.5809, 0.2712]], "relaxed_in": "r²SCAN", "starting_structure": "a calculated one from the Materials Project"}, "values": {"mean_charges_e": {"Ce": 1.93, "Cd": 0.91, "Al": 2.35, "S": -1.29}, "charges_of_unlike_sites_e": {"S1": -1.39, "S2": -1.18, "S3": -1.37}, "mean_basin_volumes_Å3": {"Ce": 20.3, "Cd": 15.2, "Al": 5.0, "S": 27.9}}, "ground_state": {"method": "r²SCAN", "program": "our DFT code", "energy_above_hull_meV_per_atom": 20, "magnetic_order": "ferromagnetic", "kind_of_order_is_decided_in_this_method": false}, "notes_on_the_results": {"notes": ["The remaining notes are on the crystal's structure and ground state.", "The magnetic order is undecided, since the runs disagree on how the lowest states rank.", "Beside the open 4f shell of trivalent Ce, the gap in r²SCAN usually opens at the 4f levels, and one of this size was typically a third of HSE06's in our tests."]}, "run_times": {"this_property": ["Our DFT code, r²SCAN single point with Bader charges (24 atoms, 96 k-points, spin-polarised): 14 min on 16 vCPUs (AMD EPYC)."]}}